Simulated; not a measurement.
{"formula": "NaAlUO5", "space_group": "C2/c", "property": "refractive index and optical absorption", "method": {"name": "r²SCAN with spin–orbit coupling, by independent particles, with the shift that would give HSE06's gap without the coupling, and without excitons, local fields or phonons", "program": "dft", "known_error": "In our tests it missed 15 measured gaps of compounds of Tl, Pb or Bi by 0.4 eV on average, mostly too low, and eight refractive indices were 4% too high."}, "notes": ["Each transition is smeared by 0.1 eV, which limits how well an onset is placed.", "The remaining notes are on the crystal's structure and ground state.", "Where empty 5f levels set the gap, that in r²SCAN can be far narrower than a hybrid functional's, and we haven't tested it against measurement.", "With spin–orbit coupling a gap in r²SCAN is usually too narrow, so it needn't be nearer the real one than the gap without."], "caution": "Some of these results are doubtful; see the notes after them.", "values": {"refractive_index_at_long_wavelengths": 1.88, "electronic_permittivity": 3.52, "refractive_index_at_589_nm": 1.92, "refractive_index_at_589_nm_by_polarisation": {"along b": 1.9, "at 9° from a": 1.91, "nearly perpendicular to the ab plane": 1.97}, "birefringence_at_long_wavelengths": 0.053, "birefringence_at_589_nm": 0.066, "abbe_number": 24, "onset_of_direct_absorption_at_1_per_μm_eV": 3.65, "onset_above_band_gap_eV": 0.08, "onset_of_direct_absorption_at_10_per_μm_eV": 4.55, "direct_absorption_at_589_nm_per_μm": 0, "efficiency_of_an_ideal_solar_cell_0.5_μm_thick_by_direct_absorption_percent": 0.7}, "structure": {"cell": {"a": 6.983, "b": 9.152, "c": 7.847, "beta": 115.26}, "sites": [["Na", "4e", 0, 0.3373, 0.25], ["Al", "4e", 0, 0.6852, 0.25], ["U", "4a", 0, 0, 0], ["O", "4e", 0, 0.0843, 0.25], ["O", "8f", 0.1038, 0.2013, 0.6277], ["O", "8f", 0.1905, 0.4352, 0.907]], "relaxed_in": "r²SCAN", "starting_structure": "a calculated one from the Alexandria database"}, "ground_state": {"method": "r²SCAN", "program": "dft", "energy_above_hull_meV_per_atom": 70, "magnetic_order": "none"}, "notes_on_the_results": {"notes": ["Every transition is moved up by 1.63 eV, which without the coupling would make the least direct gap 3.92 eV, as in HSE06. The coupling narrows r²SCAN's least direct gap by 0.34 eV, to 1.95 eV, which the shift makes 3.58 eV. It narrows r²SCAN's band gap by 0.34 eV, and the same change turns the 3.90 eV in HSE06 into 3.57 eV.", "Some polarisation reaches 1 per μm at 3.62 eV, and at 3.70 eV all of them do, a spread of 0.08 eV. The first polarisation lies at 18° from c and the last along b, 90° apart.", "Up to 11 eV, the mean ε₂, smoothed by 0.1 eV, has peaks of 2.5 at 5.5 eV, 3.4 at 8.4 eV and 2.8 at 10.1 eV.", "Without the coupling, by the same functional and shift, absorption would reach 1 per μm at 4.31 eV, which is 0.41 eV above its band gap of 3.90 eV; the index at 589 nm would be 1.93; the Abbe number would be 24.8; a film's efficiency would be 0.0%.", "With an empty 5f shell, the real absorption can begin far under HSE06's gap. UO₃'s begins about 1 eV under it (Wei et al., Chem. Sci. 16, 6744, 2025), and uranyl salts absorb from 2.5 eV (Skrodzki et al., Sci. Rep. 8, 11629, 2018), though our HSE06 gives UO₂F₂ a gap of 5.0 eV. r²SCAN misplaces the f levels of uranium, so the transitions from or to them are unreliable."]}, "run_times": {"this_property": ["r²SCAN single point (16 atoms, 45 k-points): 14 s on 4 vCPUs (Intel Xeon).", "HSE06 single point with band energies (16 atoms, 45 k-points, bands at 8 k-points): 3.6 min on 16 vCPUs (Intel Xeon).", "r²SCAN+SOC single point with band energies (16 atoms, 45 k-points, with a search for the band edges over many further k-points): 16 s on 16 vCPUs (Intel Xeon).", "r²SCAN+SOC single point with independent-particle optics (16 atoms, 63 k-points, 1,701-point k-mesh for the optics, 146 empty bands): 32 min on 32 vCPUs (Intel Xeon).", "r²SCAN single point with independent-particle optics (16 atoms, 63 k-points, 1,701-point k-mesh for the optics, 129 bands): 1.7 min on 16 vCPUs (Intel Xeon).", "r²SCAN single point with independent-particle optics (16 atoms, 84 k-points, 129 bands, k·p interpolation between the k-points): 1.9 min on 4 vCPUs (Intel Xeon).", "Together these used 19 vCPU-hours."]}}